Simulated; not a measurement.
{"step": "Al(Me-amd)(C2H5)* → Al(Me-amd)* + C2H5*", "abbreviations": {"Me-amd": "N,N'-dimethylacetamidinate, C4H9N2"}, "face": "Ni₂Al₃(10-11)", "about": "Part of a network of reactions for the thermal atomic layer deposition of Ni2Al3 on itself. The slab was cut from the crystal at rev-vdW-DF2's lattice (a = 4.023, c = 4.895 Å), and is 8.5 Å thick, with its lowest 56% of atoms held and Al outermost. In rev-vdW-DF2 it had the lowest surface energy of 27 endings of 9 low-index faces that aren't polar, each in its smallest cell, at chemical potentials midway between those of the film's equilibria with its two neighbouring solids. In rev-vdW-DF2's tests of this slab with Cl, CO and an adatom, a finer k-mesh than the energies' moved an energy of adsorption by up to 0.01 eV (0.9%), a wider cell (where the site was the same) by 0.01 eV (0.9%), and more held layers by 0.04 eV (2.9%), where the percentages are of those energies' mean size.", "method": "Plane-wave PAW DFT in our DFT code. rev-vdW-DF2 made the structures and vibrations, from starts that learned potentials proposed, and r²SCAN+rVV10, optB88-vdW and RPBE are single points on those structures. optB88-vdW is close kin to rev-vdW-DF2, so their agreement shows little, and RPBE has no dispersion, so it binds large fragments too weakly. A star marks what is adsorbed. Each fragment is alone in its cell on a clean face, where a film that grows is crowded and rough. Energies are electronic, with no zero-point energy unless they say so. The slab is Al60Ni30, with its lowest 50 atoms held, in a cell of 1.21 nm² by 27.5 Å, with a dipole correction. Its k-mesh is 2×2 shifted for structures and 3×3 for energies, which are extrapolated from a Gaussian smearing of 0.2 eV. Each energy had a search for lower electronic states. rev-vdW-DF2's also tested for a magnet, and the other methods have spin only where it found one. Wavenumbers are with the slab held still, so by the reduced mass the stretch of a bond to one of its atoms is too low, by up to about half where that atom is much the lighter. Reactants and products are each at their lowest found, and apart, from runs that aren't among those timed here. Atoms count as bonded within 1.22 times the sum of their covalent radii plus 0.1 Å, and hollows of different stacking aren't told apart.", "search": "The learned potential PET-MAD began 18 scans and 40 guesses with the bonds half made, and refined the lowest, which it also tried at 24 other places. Another learned potential climbed from 32 copies of the lowest tops. A second search began from a low pose of Al(Me-amd)(C2H5)* that DFT had relaxed, and DFT also tried pulling that apart. DFT tried 2 of the lowest paths, and a lower one may exist. Moves between sites and conformers are taken to be faster than the step. One calculator jumped between all these structures, which is the likely cause of any warning on its trajectory's energy.", "known_errors": ["Against 15 barriers of small molecules on Ru, Rh, Ir and NiAl, derived from measurements (three are those of functionals that match molecular beams, one of them RPBE), the mean absolute error was 0.41 eV (46% of the mean size) in rev-vdW-DF2, 0.50 (55%) in r²SCAN+rVV10, 0.35 (39%) in optB88-vdW and 0.16 (18%) in RPBE. On average rev-vdW-DF2 put the 7 from the gas 0.56 eV (77%) too low, the 5 splittings on the surface 0.29 eV (31%) too low and the 3 recombinations 0.28 eV (22%) too high. In rev-vdW-DF2, 29 differences between them of over 0.2 eV (0.87 on average) were 58% off, and 86% had the right sign. So rev-vdW-DF2 missed our pass mark (0.2 eV and 25%, with differences under 50% off and 85% right in sign). RPBE met it. Trends between faces are barely tested. No measured case had a halogen, a precursor or a large ligand, or was on Mo or a silicide.", "In all 26 whole reactions that were checked against tabulated enthalpies (of metal halides, carbonyls and RuO₄), all four methods put the way from the gaseous precursor to the film too far uphill, by a mean 1.6 to 1.9 eV a molecule (47% to 57% of the mean size). Their spread doesn't show this error, and how it's shared among the steps is unknown.", "A random 162 steps were searched again on PET-MAD alone, about three times as hard and from another seed. In rev-vdW-DF2 its top was over 0.1 eV lower (about 14% of a typical barrier) in 24, and that much higher in 11. Only 10 of the lower ones were converged saddles that lead to the products, and those were at most 0.5 eV lower.", "As a test of the program alone, VASP made r²SCAN+rVV10 single points on the same structures for 1099 steps of smaller fragments without spin. Its barriers differed from our DFT code's by a mean 0.004 eV (0.6% of their mean size), and by at most 0.03."], "outcome": "On the lowest proposed path DFT found no saddle, and its start relaxed straight to the products. The top is no stationary point: DFT relaxed it with its reacting coordinates held where PET-MAD's path was highest, and with springs on any other bond within the adsorbate that was about to part.", "top_above_the_reactants_eV": {"r²SCAN+rVV10": 1.45, "optB88-vdW": 1.47, "RPBE": 0.85}, "reaction_energy_eV": {"rev-vdW-DF2": 0.15, "r²SCAN+rVV10": 0.15, "optB88-vdW": 0.19, "RPBE": 0.42, "range": "0.27 eV, 119% of their mean size (0.04 eV without RPBE)", "signs": "agree"}, "rates": {"about": "By transition-state theory, at kT/h over the highest in free energy of the top and the two sides, with no tunnelling, diffusion or count of equivalent paths. Where two fragments meet, a constant is per site, and is to be multiplied by both coverages. The adsorbate's atoms vibrate harmonically on a rigid slab, with imaginary modes and those under 50 cm⁻¹ raised to that, which understates the entropy of what is loosely bound.", "°C": [200, 300, 400], "forward": {"rev-vdW-DF2_zero_point_change_to_the_top_eV": -0.02, "rev-vdW-DF2_prefactor_over_the_top_at_300_°C_per_s": "4.1e+14", "log10_rate_constant_per_s": {"rev-vdW-DF2": [-0.1, 2.5, 4.4], "r²SCAN+rVV10": [-0.7, 2.1, 4.0], "optB88-vdW": [-0.9, 1.9, 3.9], "RPBE": [5.7, 7.4, 8.5], "range": [6.6, 5.5, 4.6], "range_without_RPBE": [0.8, 0.6, 0.5]}}, "backward": {"rev-vdW-DF2_zero_point_change_to_the_top_eV": 0.01, "rev-vdW-DF2_prefactor_over_the_top_at_300_°C_per_s": "1.1e+15", "log10_rate_constant_per_s": {"rev-vdW-DF2": [1.6, 4.0, 5.7], "r²SCAN+rVV10": [1.0, 3.5, 5.3], "optB88-vdW": [1.3, 3.8, 5.5], "RPBE": [10.4, 11.2, 11.9], "range": [9.4, 7.7, 6.6], "range_without_RPBE": [0.6, 0.5, 0.4]}}}, "in_rev-vdW-DF2": {"apart": {"Al(Me-amd)(C2H5)*": "Al to 3 Al; N to 1 Al (×2); C to 1 Al", "Al(Me-amd)*": "Al to 4 Al; N to 1 Al; C to 1 Al; N to 2 Al", "C2H5*": "C to 1 Al"}, "along_the_path": {"top": {"eV_against_the_top_on_the_structures_mesh": 0.0, "parting_Al1–C2_Å": 2.86, "bonded": "Al to 4 Al; C to 1 Al"}, "after": {"eV_against_the_top_on_the_structures_mesh": -0.05, "parting_Al1–C2_Å": 3.19, "bonded": "Al to 4 Al; C to 1 Al"}}, "at_the_top": {"bonds_to_the_slab_Å": {"Al1–Al(s)": [2.54, 2.75, 2.77, 2.81], "C2–Al(s)": [2.06]}, "own_bonds_Å": {"C2–C5": 1.53, "Al1–N13": 1.95, "C9–N13": 1.44, "Al1–C14": 2.38, "N13–C14": 1.34, "C14–C15": 1.5, "Al1–N19": 1.96, "C14–N19": 1.34, "N19–C20": 1.44}, "bader_charge_e": "not given, as its basins were doubtful", "work_function_eV": {"clean": 3.87, "with_it": 2.94}, "largest_move_of_a_slab_atom_Å": 0.49, "wavenumbers_cm-1": "63i 29 42 55 73 88 94 99 118 124 126 160 166 202 210 224 239 259 268 304 411 471 552 569 574 579 794 865 925 935 983 1008 1063 1084 1104 1123 1137 1147 1184 1246 1343 1347 1382 1396 1401 1411 1416 1427 1434 1442 1444 1447 1448 1499 1516 2834 2842 2889 2892 2913 2932 2933 2949 2959 2966 2991 2992 3014 3051", "structure_Å": "Al1 0.00 0.00 1.99; C2 1.49 2.42 2.33; H3 0.69 2.09 3.03; H4 1.36 3.53 2.32; C5 2.86 2.08 2.91; H6 2.95 2.32 3.99; H7 3.67 2.66 2.41; H8 3.11 1.02 2.79; C9 2.05 -1.30 4.13; H10 2.70 -1.56 3.28; H11 1.74 -2.24 4.62; H12 2.65 -0.71 4.85; N13 0.92 -0.54 3.62; C14 -0.06 -0.04 4.37; C15 -0.11 -0.13 5.87; H16 0.29 -1.09 6.22; H17 -1.14 -0.01 6.24; H18 0.51 0.67 6.31; N19 -0.98 0.55 3.60; C20 -2.16 1.22 4.08; H21 -2.86 0.53 4.59; H22 -2.69 1.64 3.22; H23 -1.93 2.05 4.77; Al(s) -1.45 1.16 -0.04; Al(s) 1.74 -0.74 -0.03; Al(s) 1.20 1.94 0.35; Al(s) -0.93 -1.59 0.24"}}, "run_times": ["a search for a fragment's poses with the learned potential PET-MAD (113 atoms): 1,474 s on 16 vCPUs (AMD EPYC).", "a search for a step's saddles with the learned potential PET-MAD, 2 runs (113 atoms): 2,925 to 2,926 s each on 16 vCPUs (AMD EPYC, Intel Xeon).", "rev-vdW-DF2 search for a saddle and its ends in our DFT code, with the learned potential PET-MAD choosing the steps, 4 runs (113 atoms): 301 to 1,044 s each on 16 vCPUs (AMD EPYC, Intel Xeon).", "rev-vdW-DF2 relaxation of a slab in our DFT code (90 atoms): 31 s on 16 vCPUs (AMD EPYC).", "rev-vdW-DF2 single point on a slab in our DFT code, with a search for lower electronic states, 3 runs (90 to 113 atoms): 22 to 587 s each on 16 vCPUs (AMD EPYC, Intel Xeon).", "r²SCAN+rVV10 single point on a slab in our DFT code, with a search for lower electronic states, 2 runs (90 to 113 atoms): 209 to 272 s each on 16 vCPUs (Intel Xeon).", "optB88-vdW single point on a slab in our DFT code, with a search for lower electronic states, 2 runs (90 to 113 atoms): 42 to 123 s each on 16 vCPUs (AMD EPYC, Intel Xeon).", "RPBE single point on a slab in our DFT code, with a search for lower electronic states, 2 runs (90 to 113 atoms): 58 to 205 s each on 16 vCPUs (AMD EPYC, Intel Xeon).", "searches for saddles and their ends with a learned potential, and not DFT (113 atoms): 21 s on one shared H100.", "rev-vdW-DF2 force constants of an adsorbate by finite differences in our DFT code, 4 runs (113 atoms): 436 to 1,279 s each on 16 vCPUs (AMD EPYC, Intel Xeon)."]}